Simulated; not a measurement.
{"material": "amorphous SiO₂/largely crystalline HfO₂ with an oxide layer of 50% Ge and 50% Pm", "family": "dipole layers between amorphous silica and largely crystalline hafnia", "design": {"dopant": "Pm", "codopant": "Ge", "share": 50}, "added_cations_1e14_per_cm2": {"Ge": 3.63, "Pm": 3.63}, "method": "Learned potentials made this structure. NEP89 quenched the two films, and PET-MAD relaxed them, and then, with every mass set to 25 u, melted the middle of the stack at 5000 K, held it at 3200 K for 4.5 ps, cooled it to 1400 K in 9 ps and then to 100 K, and relaxed it. r²SCAN in our DFT code at 500 eV (PAW, Γ point, dipole correction) then relaxed it for up to 12 steps, towards 0.12 eV/Å. Atoms tagged 0 stayed where the potentials put them, and those tagged 2 moved as one body. The undoped stacks' and crystalline oxides' values were calculated beforehand in our DFT code, with the same PAW files. A threshold shift is the vacuum step of a blank, which is the same stack with a layer of HfO₂, less this stack's. The learned potential is poor for open 4f shells, so it melted La in place of Pm, and only the DFT relaxation tells the two apart. There Pm is trivalent, with its 4f electrons held in the core, so their levels are left out of the gap.", "check_against_measurements": "This method missed its check: for six elements, differences between mean shifts were 0.32 V off, where 0.25 was allowed and predicting no change gives 0.44. That supports a large change's direction, and not its size. The other quantities are unchecked. No measured shift was compared for Ge. No measured shift was compared for Pm.", "limits": "There is no silicon channel, gate metal or fixed charge, and the layer was put at the interface by hand. The potentials have no explicit long-range electrostatics. PET-MAD's energies favour large dipoles more than r²SCAN's do, so it probably exaggerates differences between layers. The slab's free faces can set its gap. The melt's height is fixed by an assumed volume for each oxide, which the added thickness mostly repeats.", "note": "This is one small glass. Its step scatters from glass to glass by 0.6 to 1.2 V, depending on the layer, so only the mean of many is a prediction. A state's shares are as our DFT code divides it among the atoms, and another division would give other shares.", "caution": "Some of these results are doubtful; see the notes after them.", "zero_of_the_shifts": "The blank only adds HfO₂ to HfO₂, which should shift nothing, yet its vacuum step lies 0.26 ± 0.05 V from that of the stack with no layer, for an unknown cause. So the zero of these shifts is unsure by about that much, and those from the blank were mostly more negative than the measured ones. This layer's mean shift is negative from the blank and positive from the stack with no layer, so the calculation doesn't show which way it moves a threshold.", "threshold_shift_of_all_cells_V": {"mean": -0.233, "standard_error": 0.072, "cells": 126, "mean_from_the_stack_with_no_layer": 0.036}, "r2SCAN": {"vacuum_step_hafnia_less_silica_eV": -1.125, "slab_gap_eV": 3.891, "highest_filled_state_shares": {"O": 0.95, "Si": 0.0, "Hf": 0.04, "Ge": 0.01, "Pm": 0.01}, "lowest_empty_state_shares": {"O": 0.6, "Si": 0.02, "Hf": 0.11, "Ge": 0.2, "Pm": 0.07}, "threshold_shift_V": -0.02, "largest_force_left_eV_per_angstrom": 0.065, "dopants": {"Ge": {"effective_coordination_number": 3.95, "oxygen_bond_angstrom": 1.761, "share_of_its_oxygens_on_Si": 0.21, "share_of_its_oxygens_on_Hf": 0.5}, "Pm": {"effective_coordination_number": 5.5, "oxygen_bond_angstrom": 2.403, "share_of_its_oxygens_on_Si": 0.26, "share_of_its_oxygens_on_Hf": 0.58}}, "Si_O_Si_bridges": 44, "oxygens_on_one_Si": 8, "O_O_bonds": 0}, "structure_from_the_learned_potentials": {"cell_angstrom": [10.5, 10.5, 29.0], "elements": "O O O O O O O O O Si O O Si Si O Si Si Si O O O O O O O Si O O O O O Si O O O O O O O O O O Si Si Si O Si O O O Si O O O Si Si O O Si Si Si O Si O Si Si O O Si O Si Si O Hf O O Hf Hf Hf O O Hf Hf O O O O Hf O O O O Hf Hf Hf Hf Hf O O O O Hf Hf O O O Hf O Hf O O O Hf Hf O O Hf O O Hf O Hf O O O Hf Hf O O O O O O Hf O O O O O O O O O O Ge O O Ge Pm O Pm O O Pm O Ge O Pm O O O O O Ge O O", "tags": "0110111011010100010100100010011100100001110011011111110100010000010011112111221212211112112211111122211222221222112122222212122111112212221211111111111111111111111111", "positions_angstrom": [[2.528, 2.356, 7.697], [2.734, 8.222, 10.932], [9.28, 0.764, 10.249], [9.384, 2.866, 5.424], [2.466, 2.561, 12.244], [0.999, 4.531, 11.315], [0.428, 9.34, 16.648], [5.701, 1.542, 8.083], [4.401, 2.077, 10.395], [1.62, 8.048, 9.796], [9.777, 0.232, 5.694], [0.65, 6.935, 10.387], [1.121, 2.605, 8.471], [8.837, 2.619, 13.245], [4.651, 5.591, 5.155], [5.046, 5.304, 8.309], [5.757, 1.38, 6.47], [9.825, 9.832, 9.7], [10.267, 6.33, 7.51], [8.087, 1.361, 12.548], [6.161, 8.542, 7.812], [0.676, 4.146, 8.315], [4.88, 8.424, 12.324], [8.3, 8.687, 6.143], [2.06, 7.514, 8.295], [2.782, 2.344, 6.079], [3.574, 0.143, 11.854], [6.246, 7.569, 5.369], [6.214, 5.723, 7.277], [9.119, 8.737, 10.671], [0.911, 9.518, 9.75], [10.402, 5.687, 11.019], [2.756, 3.814, 5.391], [6.211, 10.37, 5.995], [7.048, 2.201, 10.222], [10.495, 1.789, 7.63], [9.468, 9.701, 8.149], [2.093, 6.323, 5.986], [4.251, 1.66, 5.857], [4.73, 9.256, 9.808], [1.114, 2.23, 10.052], [6.802, 7.681, 10.319], [6.706, 8.83, 6.315], [8.045, 3.649, 6.011], [3.966, 9.207, 11.238], [4.823, 2.312, 13.078], [3.29, 5.213, 5.973], [7.613, 8.412, 12.85], [10.34, 2.596, 12.569], [4.783, 6.644, 9.178], [3.902, 1.746, 11.909], [5.544, 4.035, 9.153], [6.976, 10.181, 10.992], [9.758, 6.093, 12.451], [1.117, 7.121, 7.024], [7.847, 1.039, 10.987], [1.428, 1.684, 5.43], [7.371, 4.934, 5.183], [9.78, 4.975, 8.276], [1.048, 2.933, 11.525], [6.162, 5.963, 5.672], [6.855, 2.518, 6.034], [9.676, 9.382, 6.578], [8.59, 4.231, 7.451], [10.389, 1.69, 5.998], [5.635, 8.031, 9.242], [3.717, 4.89, 7.504], [0.492, 8.458, 6.333], [7.611, 8.704, 11.273], [9.356, 5.208, 9.845], [5.649, 2.446, 9.437], [9.659, 6.152, 14.066], [3.558, 9.072, 23.845], [5.013, 7.188, 16.596], [0.107, 0.276, 20.127], [2.062, 0.596, 18.016], [1.809, 2.672, 23.415], [1.81, 7.921, 23.413], [7.794, 8.288, 14.803], [7.061, 6.632, 23.782], [1.781, 3.105, 17.797], [3.558, 5.257, 22.314], [5.31, 7.92, 23.414], [5.454, 0.251, 18.014], [7.074, 2.772, 20.018], [5.744, 5.787, 17.969], [7.185, 0.203, 20.036], [0.063, 0.007, 22.314], [2.117, 8.478, 18.873], [3.274, 2.033, 15.577], [0.057, 3.822, 23.838], [5.308, 9.387, 22.025], [1.826, 1.933, 19.716], [5.283, 1.697, 19.62], [5.383, 6.63, 19.783], [0.183, 9.319, 18.755], [7.008, 4.199, 18.53], [0.063, 7.892, 20.125], [0.06, 6.633, 23.781], [3.561, 1.382, 23.787], [1.81, 4.136, 22.023], [7.048, 9.257, 18.55], [3.628, 9.69, 18.262], [8.812, 9.391, 22.021], [1.812, 1.41, 21.833], [8.813, 6.662, 21.827], [8.809, 2.67, 23.408], [0.06, 9.074, 23.839], [8.808, 1.685, 19.611], [7.057, 3.82, 23.834], [5.306, 1.408, 21.827], [7.061, 1.381, 23.778], [8.862, 6.757, 19.714], [1.618, 6.569, 19.648], [5.309, 6.659, 21.83], [3.65, 5.881, 16.063], [5.308, 2.671, 23.408], [8.809, 4.139, 22.02], [8.815, 1.411, 21.825], [0.059, 5.256, 22.313], [1.812, 6.658, 21.83], [7.06, 0.004, 22.312], [9.061, 0.336, 17.925], [3.56, 3.823, 23.841], [3.594, 8.655, 16.466], [7.058, 5.256, 22.313], [3.56, 0.005, 22.319], [0.023, 5.425, 20.188], [5.017, 8.222, 18.598], [3.518, 5.869, 20.089], [3.602, 2.745, 19.875], [3.68, 0.159, 20.1], [1.812, 9.385, 22.021], [8.811, 7.923, 23.41], [5.621, 2.874, 17.869], [3.559, 6.631, 23.785], [0.06, 1.381, 23.785], [5.307, 4.137, 22.019], [7.015, 5.401, 20.224], [7.06, 9.072, 23.838], [10.469, 2.768, 19.609], [0.362, 1.545, 15.944], [8.905, 8.367, 18.394], [6.067, 3.981, 15.055], [4.682, 7.004, 13.295], [3.077, 6.47, 13.583], [0.193, 5.273, 14.925], [6.899, 4.793, 13.756], [3.69, 4.008, 14.313], [6.837, 8.424, 16.637], [1.715, 7.246, 15.753], [8.455, 10.206, 15.271], [8.011, 3.954, 12.716], [6.686, 1.917, 16.027], [8.32, 2.828, 17.738], [9.816, 0.143, 16.269], [8.028, 5.996, 14.485], [10.279, 4.217, 17.231], [5.728, 7.425, 14.677], [8.63, 2.577, 14.832], [8.583, 5.499, 18.133], [7.06, 7.886, 19.985], [1.088, 6.182, 17.732], [1.99, 1.801, 16.659], [5.545, 5.477, 12.836], [9.755, 7.679, 14.659]]}, "structure_after_r2SCAN": {"cell_angstrom": [10.5, 10.5, 29.0], "elements": "O O O O O O O O O Si O O Si Si O Si Si Si O O O O O O O Si O O O O O Si O O O O O O O O O O Si Si Si O Si O O O Si O O O Si Si O O Si Si Si O Si O Si Si O O Si O Si Si O Hf O O Hf Hf Hf O O Hf Hf O O O O Hf O O O O Hf Hf Hf Hf Hf O O O O Hf Hf O O O Hf O Hf O O O Hf Hf O O Hf O O Hf O Hf O O O Hf Hf O O O O O O Hf O O O O O O O O O O Ge O O Ge Pm O Pm O O Pm O Ge O Pm O O O O O Ge O O", "tags": "0110111011010100010100100010011100100001110011011111110100010000010011112111221212211112112211111122211222221222112122222212122111112212221211111111111111111111111111", "positions_angstrom": [[2.528, 2.356, 7.697], [2.738, 8.2, 10.946], [9.322, 0.776, 10.207], [9.384, 2.866, 5.424], [2.632, 2.564, 12.212], [1.128, 4.496, 11.215], [0.713, 9.076, 16.394], [5.701, 1.542, 8.083], [4.432, 1.995, 10.34], [1.638, 8.044, 9.793], [9.777, 0.232, 5.694], [0.669, 6.918, 10.356], [1.121, 2.605, 8.471], [9.025, 2.543, 13.152], [4.651, 5.591, 5.155], [5.046, 5.304, 8.309], [5.757, 1.38, 6.47], [9.875, 9.845, 9.681], [10.267, 6.33, 7.51], [8.213, 1.29, 12.519], [6.161, 8.542, 7.812], [0.676, 4.146, 8.315], [4.919, 8.307, 12.288], [8.3, 8.687, 6.143], [2.06, 7.514, 8.295], [2.782, 2.344, 6.079], [3.638, 0.08, 11.882], [6.246, 7.569, 5.369], [6.214, 5.723, 7.277], [9.183, 8.732, 10.632], [0.956, 9.525, 9.731], [10.492, 5.624, 10.965], [2.756, 3.814, 5.391], [6.211, 10.37, 5.995], [7.079, 2.194, 10.218], [10.495, 1.789, 7.63], [9.468, 9.701, 8.149], [2.093, 6.323, 5.986], [4.251, 1.66, 5.857], [4.75, 9.226, 9.817], [1.207, 2.179, 10.028], [6.857, 7.662, 10.258], [6.706, 8.83, 6.315], [8.045, 3.649, 6.011], [4.0, 9.146, 11.247], [5.036, 2.202, 12.964], [3.29, 5.213, 5.973], [7.697, 8.322, 12.758], [10.52, 2.514, 12.5], [4.785, 6.636, 9.187], [4.019, 1.672, 11.871], [5.544, 4.029, 9.151], [7.029, 10.161, 10.955], [9.881, 5.976, 12.407], [1.117, 7.121, 7.024], [7.893, 1.024, 10.957], [1.428, 1.684, 5.43], [7.371, 4.934, 5.183], [9.78, 4.975, 8.276], [1.212, 2.909, 11.481], [6.162, 5.963, 5.672], [6.855, 2.518, 6.034], [9.676, 9.382, 6.578], [8.59, 4.231, 7.451], [10.389, 1.69, 5.998], [5.653, 8.014, 9.233], [3.717, 4.89, 7.504], [0.492, 8.458, 6.333], [7.673, 8.683, 11.205], [9.382, 5.174, 9.846], [5.681, 2.441, 9.43], [9.827, 5.966, 14.01], [3.856, 8.763, 23.571], [5.214, 6.897, 16.398], [0.434, -0.017, 19.864], [2.375, 0.354, 17.72], [2.108, 2.362, 23.141], [2.108, 7.611, 23.139], [7.985, 8.083, 14.672], [7.359, 6.322, 23.508], [1.97, 2.864, 17.542], [3.857, 4.947, 22.041], [5.608, 7.61, 23.14], [5.743, -0.041, 17.738], [7.354, 2.489, 19.759], [6.031, 5.492, 17.716], [7.458, -0.086, 19.795], [0.361, -0.303, 22.04], [2.392, 8.184, 18.598], [3.43, 1.879, 15.274], [0.355, 3.513, 23.565], [5.606, 9.077, 21.752], [2.096, 1.647, 19.457], [5.566, 1.402, 19.351], [5.668, 6.332, 19.524], [0.458, 9.016, 18.51], [7.297, 3.916, 18.273], [0.348, 7.591, 19.869], [0.358, 6.323, 23.507], [3.859, 1.073, 23.514], [2.108, 3.826, 21.749], [7.328, 8.968, 18.332], [3.899, 9.418, 17.99], [9.11, 9.081, 21.748], [2.11, 1.1, 21.559], [9.111, 6.352, 21.553], [9.108, 2.36, 23.134], [0.358, 8.764, 23.565], [9.093, 1.408, 19.37], [7.355, 3.511, 23.56], [5.604, 1.098, 21.553], [7.359, 1.071, 23.504], [9.154, 6.45, 19.443], [1.906, 6.273, 19.371], [5.608, 6.349, 21.556], [3.849, 5.587, 15.906], [5.606, 2.361, 23.134], [9.107, 3.83, 21.746], [9.113, 1.101, 21.552], [0.357, 4.946, 22.039], [2.11, 6.348, 21.556], [7.358, -0.305, 22.038], [9.369, 0.037, 17.729], [3.858, 3.514, 23.567], [3.795, 8.348, 16.218], [7.357, 4.946, 22.039], [3.858, -0.304, 22.045], [0.32, 5.131, 19.921], [5.249, 7.932, 18.381], [3.806, 5.573, 19.821], [3.881, 2.44, 19.598], [3.956, -0.139, 19.827], [2.11, 9.075, 21.747], [9.109, 7.613, 23.136], [5.91, 2.585, 17.606], [3.857, 6.322, 23.511], [0.358, 1.072, 23.511], [5.605, 3.828, 21.745], [7.315, 5.106, 19.956], [7.358, 8.762, 23.564], [10.732, 2.484, 19.375], [0.578, 1.289, 15.705], [9.179, 8.064, 18.132], [6.269, 3.767, 14.9], [4.81, 6.806, 13.149], [3.224, 6.229, 13.48], [0.374, 5.062, 14.82], [7.06, 4.642, 13.612], [3.962, 3.843, 14.232], [7.041, 8.144, 16.453], [1.932, 6.976, 15.599], [8.634, 10.039, 15.133], [8.2, 3.85, 12.572], [7.019, 1.718, 15.824], [8.598, 2.525, 17.468], [10.075, -0.124, 16.066], [8.191, 5.818, 14.397], [10.505, 3.922, 16.934], [5.907, 7.175, 14.501], [8.881, 2.551, 14.74], [8.882, 5.184, 17.87], [7.344, 7.583, 19.731], [1.303, 5.886, 17.47], [2.208, 1.574, 16.398], [5.692, 5.291, 12.679], [9.951, 7.487, 14.588]]}, "notes_on_the_results": {"known_limit": "Where our DFT code holds a lanthanide's 4f shell in the core, it uses pslibrary's PAW files with an added f projector. That projector was set by agreement with VASP, so a repeat in VASP isn't wholly independent. "}, "run_times": ["melt and quench of 2 cells with the learned potential PET-MAD, 64 runs (166 atoms): 2,229 to 7,440 s each on 4 vCPUs (AMD EPYC, Intel Xeon).", "r²SCAN relaxation in our DFT code, 127 runs (166 atoms): 146 to 2,264 s each on 16 vCPUs (AMD EPYC, Intel Xeon).", "HSE06 single point in our DFT code, 4 runs (166 atoms): 524 to 1,050 s each on 16 vCPUs (AMD EPYC, Intel Xeon)."]}